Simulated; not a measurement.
{"formula": "C10H7O5W", "space_group": "P-1", "property": "refractive index and optical absorption", "method": {"name": "r²SCAN+rVV10 by independent particles, moved to HSE06's gap, without excitons, local fields, phonons or spin–orbit coupling", "program": "dft", "known_error": "In our tests on three crystals of molecules or rare-gas atoms the refractive index was 6 to 9% too high, partly because their relaxed cells are denser than the measured ones."}, "notes": ["If p, d or f levels of W form a band edge, spin–orbit coupling mixes them, which can brighten a weak or forbidden transition, though not one that parity forbids, and can shrink the spread between polarisations.", "The onsets rest on HSE06's gap, which is too narrow in such crystals, and leave out excitons, which lower a real edge and so take back much of that error, or reverse it. In our two tests, that gap lay 0.3 and 0.4 eV above the measured edge of absorption.", "The remaining notes are on the crystal's structure and ground state.", "In a crystal of molecules, the gap in r²SCAN+rVV10 was typically 35 to 45% narrower than by G₀W₀ in our tests."], "caution": "Some of these results are doubtful; see the notes after them.", "structure": {"cell": {"a": 8.096, "b": 8.301, "c": 8.557, "alpha": 60.67, "beta": 71.16, "gamma": 78.7}, "sites": [["W", "2i", 0.0557, 0.086, 0.278], ["H", "2i", 0.1314, 0.7185, 0.2533], ["H", "2i", 0.1482, 0.037, 0.9314], ["H", "2i", 0.3178, 0.7565, 0.4403], ["H", "2i", 0.4027, 0.455, 0.3862], ["H", "2i", 0.3665, 0.3991, 0.2228], ["H", "2i", 0.4481, 0.0954, 0.2402], ["H", "2i", 0.431, 0.6674, 0.7152], ["C", "2i", 0.0332, 0.2822, 0.3523], ["C", "2i", 0.0732, 0.72, 0.8915], ["C", "2i", 0.1792, 0.0103, 0.6218], ["C", "2i", 0.198, 0.8406, 0.2088], ["C", "2i", 0.2041, 0.0075, 0.0418], ["C", "2i", 0.297, 0.8613, 0.3079], ["C", "2i", 0.3079, 0.1324, 0.0371], ["C", "2i", 0.3552, 0.315, 0.8764], ["C", "2i", 0.3647, 0.0406, 0.2033], ["C", "2i", 0.4623, 0.4372, 0.2614], ["O", "2i", 0.0266, 0.402, 0.3865], ["O", "2i", 0.1522, 0.6095, 0.9913], ["O", "2i", 0.2974, 0.3838, 0.7418], ["O", "2i", 0.3161, 0.0655, 0.5794], ["O", "2i", 0.474, 0.3907, 0.8955]], "relaxed_in": "r²SCAN+rVV10", "starting_structure": "a measured one from the Crystallography Open Database"}, "values": {"refractive_index_at_long_wavelengths": 2.01, "electronic_permittivity": 4.06, "refractive_index_at_589_nm": 2.13, "refractive_index_at_589_nm_by_polarisation": {"at 47° from b": 1.99, "at 35° from a": 2.15, "at 37° from c": 2.26}, "birefringence_at_long_wavelengths": 0.168, "birefringence_at_589_nm": 0.265, "abbe_number": 8.5, "onset_of_direct_absorption_at_1_per_μm_eV": 2.84, "onset_above_band_gap_eV": 0.02, "onset_of_direct_absorption_at_10_per_μm_eV": 2.94, "direct_absorption_at_589_nm_per_μm": 0, "efficiency_of_an_ideal_solar_cell_0.5_μm_thick_by_direct_absorption_percent": 5.0}, "ground_state": {"method": "r²SCAN+rVV10", "program": "dft", "energy_above_hull_meV_per_atom": 356, "magnetic_order": "none"}, "notes_on_the_results": {"notes": ["Every transition is moved up by 0.64 eV, which makes the least direct gap 2.83 eV, as in HSE06. That is also its band gap, to within 0.02 eV.", "The transition across r²SCAN+rVV10's least direct gap, at Γ, is weak: its Kane energy 2|p|²/m is 0.13 eV, as a mean over polarisations. The first transition at that point whose mean Kane energy is 1 eV or more lies 1.99 eV higher.", "Some polarisation reaches 1 per μm at 2.83 eV, but from 3.25 to 3.46 eV none does, and only at 3.99 eV do they all. The first polarisation lies at 48° from a and the last at 31° from c, 51° apart. In between, the strongest absorption falls back to 0.01 per μm, at 3.32 eV.", "Up to 10 eV, the mean ε₂, smoothed by 0.1 eV, has 6 peaks, of which the lowest in energy and the most prominent are 1.7 at 3.0 eV, 3.9 at 3.6 eV, 4.3 at 4.3 eV and 5.2 at 6.4 eV.", "Sunlight (AM1.5G) offers 2.9 mA/cm² above the band gap of 2.82 eV, of which a film 500 nm thick on a mirror, with no reflection at its front, absorbs 2.2. With only the radiative loss of a perfect absorber with that gap, a film's efficiency would be 5.0%.", "A weaker band lies below the main absorption, and the onset at 1 per μm may be either's.", "The remaining notes are on the crystal's structure and ground state.", "Its volume ends 6% smaller than in the measured structure from which it began. The calculation leaves out thermal and zero-point expansion."]}, "run_times": {"this_property": ["HSE06 single point with band energies (46 atoms, 3×3×3 k-mesh, bands at 7 k-points): 45 s on 32 vCPUs (Intel Xeon).", "r²SCAN+rVV10 single point with independent-particle optics (46 atoms, 48 k-points, 215 bands, k·p interpolation between the k-points): 38 s on 16 vCPUs (AMD EPYC).", "r²SCAN+rVV10 single point with independent-particle optics (46 atoms, 48 k-points, 1 k-point for the optics, 71 empty bands): 35 s on 16 vCPUs (AMD EPYC).", "Together these used 43 vCPU-minutes."]}}